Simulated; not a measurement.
{"formula": "Sr3CuAg3", "space_group": "C2/m", "property": "plasma frequency and Fermi velocity", "method": {"name": "r²SCAN", "program": "The DFT code and BoltzTraP2 26.3.1", "known_error": "In our tests on 28 metals, its plasma frequencies missed the measured ones by 13% in the median and were mostly too high, most of all in the magnets Fe and FeSn, at 1.7 and 2.6 times the measured."}, "notes": ["BoltzTraP2 interpolated the bands from 1093 irreducible k-points. The sums over the Fermi surface are at 300 K, without spin–orbit coupling. The plasma frequency is Drude's, unscreened. All electrons are taken to have one mean free path λ, which isn't calculated. Correlations that make electrons heavier are left out."], "structure": {"cell": {"a": 11.656, "b": 4.463, "c": 16.331, "beta": 109.88}, "sites": [["Sr", "4i", 0.0318, 0, 0.2667], ["Sr", "4i", 0.1767, 0, 0.5789], ["Sr", "4i", 0.3262, 0, 0.9024], ["Cu", "4i", 0.3909, 0, 0.1229], ["Ag", "4i", 0.0632, 0, 0.9416], ["Ag", "4i", 0.3228, 0, 0.2618], ["Ag", "4i", 0.4681, 0, 0.5782]], "relaxed_in": "r²SCAN", "starting_structure": "a calculated one from the Alexandria database"}, "values": {"plasma_frequency_eV": 3.45, "rms_fermi_velocity_1e5_m_per_s": 4.79, "resistivity_times_mean_free_path_1e-16_ohm_m2": 22.4, "lowest_plasma_frequency_eV": 3.06, "highest_plasma_frequency_eV": 4.04, "resistivity_times_mean_free_path_along_best_axis_1e-16_ohm_m2": 18.1, "resistivity_times_mean_free_path_along_worst_axis_1e-16_ohm_m2": 28.8}, "ground_state": {"method": "r²SCAN", "program": "dft", "energy_above_hull_meV_per_atom": 31, "magnetic_order": "none"}, "notes_on_the_results": {"notes": ["The plasma frequency is 4.04 eV at 9° from c, 3.17 along b and 3.06 at 9° from the normal to the bc plane, with a root mean square of 3.45. On their own k-mesh, these sums have 0.57 states per eV and atom at the Fermi level.", "The resistivity times λ is 18.1 × 10⁻¹⁶ Ω m² along c, 22.6 along b and 28.8 normal to the bc plane, with a harmonic mean of 22.4."]}, "run_times": {"this_property": ["r²SCAN single point with band energies, 8 runs (14 atoms, 120 k-points): from 21 s (bands at 64 k-points) to 93 s (bands at 320 k-points) on 16 vCPUs (AMD EPYC), summing to 7.4 min.", "BoltzTraP2, band interpolation and Boltzmann transport, 4 runs (14 atoms, 7 bands): from 5 s (64 irreducible k-points) to 9 s (1,093 irreducible k-points) on 4 vCPUs (AMD EPYC), summing to 25 s.", "Together these used 2.0 vCPU-hours."]}}